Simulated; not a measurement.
{"formula": "Au7Zn", "space_group": "Fm-3m", "property": "plasma frequency and Fermi velocity", "method": {"name": "r²SCAN", "program": "The DFT code and BoltzTraP2 26.3.1", "known_error": "In our tests on 28 metals, its plasma frequencies missed the measured ones by 13% in the median and were mostly too high, most of all in the magnets Fe and FeSn, at 1.7 and 2.6 times the measured."}, "notes": ["BoltzTraP2 interpolated the bands from 364 irreducible k-points. The sums over the Fermi surface are at 300 K, without spin–orbit coupling. The plasma frequency is Drude's, unscreened. All electrons are taken to have one mean free path λ, which isn't calculated. Correlations that make electrons heavier are left out."], "structure": {"cell": {"a": 8.189}, "sites": [["Au", "4a", 0, 0, 0], ["Au", "24d", 0, 0.25, 0.25], ["Zn", "4b", 0.5, 0.5, 0.5]], "relaxed_in": "r²SCAN", "starting_structure": "a calculated one from the Alexandria database"}, "values": {"plasma_frequency_eV": 7.64, "rms_fermi_velocity_1e5_m_per_s": 11.5, "resistivity_times_mean_free_path_1e-16_ohm_m2": 10.0}, "ground_state": {"method": "r²SCAN", "program": "dft", "energy_above_hull_meV_per_atom": 20, "magnetic_order": "none"}, "notes_on_the_results": {"notes": ["On their own k-mesh, these sums have 0.29 states per eV and atom at the Fermi level."]}, "run_times": {"this_property": ["r²SCAN single point with band energies, 3 runs (8 atoms, 7×7×7 k-mesh): from 9 s (bands at 29 k-points) to 23 s (bands at 145 k-points) on 4 vCPUs (AMD EPYC), summing to 44 s.", "r²SCAN single point with band energies, 4 runs (8 atoms, 7×7×7 k-mesh): from 11 s (bands at 364 k-points) to 14 s (bands at 320 k-points) on 16 vCPUs (AMD EPYC), summing to 51 s.", "BoltzTraP2, band interpolation and Boltzmann transport, 4 runs (8 atoms, 5 bands): from 9 s (29 irreducible k-points) to 11 s (364 irreducible k-points) on 4 vCPUs (Intel Xeon), summing to 40 s.", "Together these used 19 vCPU-minutes."]}}